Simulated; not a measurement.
{"formula": "Ba2CaTeO6", "space_group": "Fm-3m", "property": "point defect", "of": {"defect": "Ca vacancy"}, "method": {"name": "r²SCAN supercell at one k-point, searched from several starting structures in PBEsol, corrected for its size, and set against HSE06's band edges", "program": "VASP 6.6.1, with our DFT code for the band edges and the permittivity, and pydefect 0.10.1 for the correction", "known_error": "This sort of defect wasn't checked systematically, but donors' levels deeper than 0.1 eV were 0.4 eV from measured ones on average, and anion vacancies' 0.6 eV, and localised holes were up to 0.8 eV too deep; formation energies were 0.5 eV off for Schottky and Frenkel pairs, nearly all in halides, and a like calculation of neutral oxygen vacancies was 0.8 eV off."}, "notes": ["At a charge of 0 or above, the vacancy's holes can bond the anions around it in many ways. So further starting structures brought those anions together, or moved one towards the empty site. The most promising new structures, if any, were also relaxed in r²SCAN, and count where it finds them clearly lower. A still lower one isn't ruled out.", "Each charge's spin was chosen at a k-point that splits degenerate levels, and in PBEsol unless another came close there, so a higher one may be the true one. Only the nearest neighbours are listed, so longer bonds may be left out. HSE06 often makes so wide a gap too narrow, by a few tenths of an eV or, in the widest, by over 2 eV, so levels may lie further from one edge or both than is given, and one just inside the true gap may be missed. The edges' error also passes into the formation energies of charged states, and of those with a shallow or localised carrier.", "The remaining notes are on the crystal's structure and ground state.", "The gap in r²SCAN is typically 20 to 30% too narrow, by our tests."], "caution": "Some of these results are doubtful; see the notes after them.", "structure": {"cell": {"a": 8.409}, "sites": [["Ba", "8c", 0.25, 0.25, 0.25], ["Ca", "4a", 0, 0, 0], ["Te", "4b", 0.5, 0.5, 0.5], ["O", "24e", 0.2705, 0, 0]], "relaxed_in": "r²SCAN", "starting_structure": "a calculated one from the Materials Project"}, "values": {"host_band_gap_eV": 5.22, "stable_charges": null, "transition_levels": [{"charges": "0/-1", "above_valence_band_eV": null, "below_conduction_band_eV": null}, {"charges": "-1/-2", "above_valence_band_eV": 1.18, "below_conduction_band_eV": 4.05, "kind": "hole localised at the defect"}], "formation_energy_with_fermi_level_at_valence_band_top_eV": {"+2": null, "0": null, "-1": 3.66, "-2": 4.83}, "formation_energy_with_fermi_level_in_mid_gap_eV": -0.39, "growth_for_these_energies": {"favours_the_defect": "most", "chemical_potentials_from_elements_at_0_K_eV": {"Ca": -6.81}, "in_equilibrium_with": ["O₂ gas at 1000 K and 1 bar", "solid Ba₃TeO₆ (structure by analogy)", "solid Ba₃Te₂O₉ from the Materials Project"]}, "opposite_growth": {"chemical_potentials_from_elements_at_0_K_eV": {"Ca": -3.96}, "in_equilibrium_with": ["solid CaO from the Materials Project", "solid Ba₂OTe from the Materials Project"], "adds_to_formation_energy_eV": 2.85}, "unpaired_electrons": {"-1": 1, "-2": 0}, "capture_of_a_carrier": {"charge_before": -1, "captures": "electron", "zero_phonon_line_eV": 4.05, "relaxation_energy_eV": 1.34, "mean_phonon_energy_meV": 52, "huang_rhys_factor": 25.7, "classical_barrier_to_nonradiative_capture_eV": 1.37, "emission_peak_if_radiative_eV": 2.71, "emission_width_at_300_K_eV": 0.71}}, "ground_state": {"method": "r²SCAN", "program": "our DFT code", "energy_above_hull_meV_per_atom": 0, "magnetic_order": "none"}, "notes_on_the_results": {"notes": ["Charges from +2 to −2 were calculated, in a supercell of 60 atoms whose images lie 10.3 Å apart. There, at one mean-value k-point, away from Γ, VASP relaxed 27 defect structures with PBEsol, and then, with r²SCAN, the best at each charge that the defect held. A relaxation stops, often at its first step in the second functional, once it is predicted to gain under 4 meV more in the first or 8 meV in the second, and that gain is counted. One that runs out of steps may have up to 50 meV left. The size correction (after Kumagai and Oba) uses a static permittivity of 17.1.", "Aligned by the mean electrostatic potential, HSE06's valence-band top lies 0.81 eV below r²SCAN's, and its conduction-band bottom 0.29 eV above r²SCAN's, whose gap is 4.13 eV with the supercell's settings. These values leave out spin–orbit coupling, which hardly changes the ground state's gap. Unless it is said below, a deep level stays put while those edges move, so its depth changes by that edge's shift.", "The level (0/−1) isn't given: a further hole may well be held like the one before it, but this method can't show how deeply. At the level (−1/−2) the hole is localised on a pair of O that were 2.71 Å apart. Its energy is taken from the orbital that it empties, in the distorted cell with that orbital filled, since r²SCAN would spread it out, and moves with the valence-band top from r²SCAN to HSE06.", "At a charge of −2, its 6 nearest O (at first 2.27 Å away) move about 0.05 Å outwards. At a charge of +2, with two unpaired electrons and 85% of the atoms' spin on two O, one O atom nearby moves 1.2 Å towards the site, and then has 1 O at 1.24 Å, while one other O atom moves 1.1 Å towards the site. At a charge of −1 the defect has the localised hole. It is shared by two O, which close from 2.71 to 2.38 Å and hold 58% and 31% of its orbital.", "At a charge of 0 it or the atoms near it can rearrange, but the best such structure that was found misses being stable by 0.78 eV where it comes nearest: one O atom nearby moves 1.7 Å, and then has 1 O at 1.50 Å.", "At a charge of −1 the defect can capture an electron from the conduction-band bottom, which frees 4.05 eV. The atoms then move, by 3.6 amu^½ Å in mass-weighted distance, and give 1.34 eV to phonons, so the emission peaks at 2.71 eV. Of that relaxation, 0.39 eV is the correction for the cell's size, mostly for the ions' polarisation beyond it. The motion and its forces are only those within the cell. By the forces that set off that motion, the phonons' mean energy is 52 meV, and so the Huang–Rhys factor is 26. That makes the band 0.62 eV wide at half its height in the cold, and 0.71 eV at 300 K. The two states' parabolas cross 1.4 eV up, which is the classical barrier to capture without light. Any error in HSE06's gap passes into these energies. Stiff modes rule the phonons' mean energy, so the Huang–Rhys factor is a lower bound. The electron is taken from its band's edge, though by this method it first traps itself in this crystal, by 0.78 eV, which would lower the zero-phonon line by as much. In our tests in GaN, this method's emission peaks were 0.15 to 0.9 eV too low.", "Where this defect's charge is +2 or +1, an atom has left its site, or a carrier lies some way off, so the defect has no clear centre. The size correction's point charge is then put at whichever of several places, among the defect's parts, makes the correction largest. One point charge describes so extended a defect only roughly, so those energies and their levels are less sure.", "These further numbers aren't settled. By r²SCAN's own states, at +2, +1, 0, −1 and −2, without the trapped one, (+1/−2) lies 0.87 eV above the valence-band top, and the metastable (0/−1) lies 2.30 eV below the conduction-band bottom.", "By this method a hole also traps itself in the perfect crystal, by 0.47 eV, so no more than the rest of its depth binds it to the defect. Whether a charge more positive than 0 is stable isn't known, since that turns on an energy that this method can't give.", "These numbers aren't settled, and are only for information. The charges that came out stable are +2, −1 and −2. With the Fermi level at the valence-band top, the formation energy came out at 2.22 eV at a charge of +1 and 3.54 eV or less at 0. A bound isn't a run's energy, but that of the next charge with a weakly bound carrier added.", "O₂ is taken as no richer than at 1000 K and 1 bar, and all else is at 0 K. With the Fermi level less than 2.80 eV below the conduction-band bottom its energy is below zero, so it would form until it had pushed the Fermi level back.", "At one or more charges, the potentials at the distant atoms, on which the correction for the supercell's size is aligned, disagree among themselves. So that correction is unusually uncertain there, and the values that it's likeliest to spoil aren't given."]}, "run_times": {"this_property": ["Our DFT code, HSE06 single point with band energies (10 atoms, 4×4×4 k-mesh, bands at 1 k-point): 30 s on 16 vCPUs (AMD EPYC).", "Our DFT code, r²SCAN single point with band energies (10 atoms, 5×5×5 k-mesh, bands at 4 k-points): 4 s on 4 vCPUs (AMD EPYC).", "Our DFT code, r²SCAN DFPT Γ-point phonons, permittivity and Born charges with their ground state (10 atoms, 4×4×4 k-mesh, further k-points of its own for the field's response): 63 s on 4 vCPUs (Intel Xeon Platinum 8488C).", "pydefect, finite-size charge corrections, 30 runs: 2 to 3 s each on 4 vCPUs, summing to 65 s.", "Its runs, timed or not, include those on the perfect crystal, and any on an element, but not those behind its hull of competing phases."]}}